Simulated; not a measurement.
{"formula": "CaSc2S4", "space_group": "Pnma", "property": "point defect", "of": {"defect": "Sc vacancy", "site": ["Sc", "4c", 0.0574, 0.25, 0.3879]}, "method": {"name": "r²SCAN supercell at one k-point, searched from several starting structures in PBEsol, corrected for its size, and set against HSE06's band edges", "program": "VASP 6.6.1, with our DFT code for the band edges and the permittivity, and pydefect 0.10.1 for the correction"}, "notes": ["At a charge of −1 or above, the vacancy's holes can bond the anions around it in many ways. So further starting structures brought those anions together, or moved one towards the empty site. The most promising new structures, if any, were also relaxed in r²SCAN, and count where it finds them clearly lower. A still lower one isn't ruled out.", "Only the nearest neighbours are listed, so longer bonds may be left out.", "The remaining notes are on the crystal's structure and ground state.", "The gap in r²SCAN is typically 20 to 30% too narrow, by our tests."], "caution": "Some of these results are doubtful; see the notes after them.", "structure": {"cell": {"a": 11.541, "b": 3.735, "c": 13.491}, "sites": [["Ca", "4c", 0.2399, 0.25, 0.1668], ["Sc", "4c", 0.0574, 0.25, 0.3879], ["Sc", "4c", 0.0857, 0.25, 0.9033], ["S", "4c", 0.0916, 0.25, 0.5748], ["S", "4c", 0.298, 0.25, 0.831], ["S", "4c", 0.3747, 0.25, 0.533], ["S", "4c", 0.4668, 0.25, 0.285]], "relaxed_in": "r²SCAN", "starting_structure": "a measured one from the Crystallography Open Database"}, "values": {"host_band_gap_eV": 2.27, "stable_charges": [1, -1, -3], "further_charges_may_be_stable": true, "transition_levels": [{"charges": "+1/-1", "above_valence_band_eV": 0.61, "below_conduction_band_eV": 1.66}, {"charges": "-1/-3", "above_valence_band_eV": 0.96, "below_conduction_band_eV": 1.3}], "formation_energy_with_fermi_level_at_valence_band_top_eV": {"+1": 1.96, "0": 3.13, "-1": 3.19, "-3": 5.11}, "formation_energy_with_fermi_level_in_mid_gap_eV": 1.71, "growth_for_these_energies": {"favours_the_defect": "most", "chemical_potentials_from_elements_at_0_K_eV": {"Sc": -5.51}, "in_equilibrium_with": ["elemental S", "solid CaS from the Materials Project"]}, "opposite_growth": {"chemical_potentials_from_elements_at_0_K_eV": {"Sc": -2.49}, "in_equilibrium_with": ["solid CaS from the Materials Project", "solid Sc₃S₄ (structure by analogy)"], "adds_to_formation_energy_eV": 3.02}}, "ground_state": {"method": "r²SCAN", "program": "our DFT code", "energy_above_hull_meV_per_atom": 0, "magnetic_order": "none"}, "notes_on_the_results": {"notes": ["Charges from +1 to −3 were calculated, in a supercell of 84 atoms whose images lie 11.2 Å apart. There, at one mean-value k-point, away from Γ, VASP relaxed 34 defect structures with PBEsol, and then, with r²SCAN, the best at each charge that the defect held. A relaxation stops, often at its first step in the second functional, once it is predicted to gain under 4 meV more in the first or 8 meV in the second, and that gain is counted. One that runs out of steps may have up to 50 meV left. The size correction (after Kumagai and Oba) uses a static permittivity of 17.9 to 20.0 by axis. Of two sites it is on the one that is lowest at a charge of −3, by 0.50 eV in PBEsol. Its other charges were started only there, and on another site its levels may differ.", "Aligned by the mean electrostatic potential, HSE06's valence-band top lies 0.33 eV below r²SCAN's, and its conduction-band bottom 0.28 eV above r²SCAN's, whose gap is 1.66 eV with the supercell's settings. Unless it is said below, a deep level stays put while those edges move, so its depth changes by that edge's shift.", "The level (+1/−1) takes more than one electron at once (negative U), and there the charge 0 lies 0.56 eV higher. The level (−1/−3) takes more than one electron at once (negative U), and there the charge −2 lies 0.12 eV higher with its hole self-trapped (and its self-interaction taken out).", "At a charge of −3, its 6 nearest S (at first 2.55 to 2.62 Å away) move about 0.1 Å outwards. At a charge of −1, its 6 nearest S (at first 2.55 to 2.62 Å away) move by up to 0.2 Å outwards and 0.6 Å inwards, and two S have formed a bond of 2.09 Å. At a charge of +1, one S atom nearby moves 2.2 Å, into the empty site, and then has 2 S at 2.11 Å.", "The following capture's numbers are only for information, and aren't settled, since one of its two states is never stable. At a charge of −2 the defect can capture an electron from the conduction-band bottom, which frees 1.43 eV. The atoms then move, by 2.3 amu^½ Å in mass-weighted distance, and give 0.48 eV to phonons, so the emission peaks at 0.95 eV. Of that relaxation, 0.13 eV is the correction for the cell's size, mostly for the ions' polarisation beyond it. The motion and its forces are only those within the cell. By the forces that set off that motion, the phonons' mean energy is 33 meV, and so the Huang–Rhys factor is 15. That makes the band 0.30 eV wide at half its height in the cold, and 0.39 eV at 300 K. The two states' parabolas cross 0.46 eV up, which is the classical barrier to capture without light. Any error in HSE06's gap passes into these energies. This capture is at the level (−2/−3), 0.84 eV above the valence-band top and 1.43 eV below the conduction-band bottom. That isn't among the levels above, since the state at a charge of −2 misses being stable by 0.12 eV where it comes nearest. In that state the hole traps itself. 57% of its orbital is on one S, with 14% in all on two more S nearby. The first S's 2 bonds to Sc, of 2.49 Å, lengthen by 0.10 Å, and its 2 bonds to Ca, of 2.87 Å, lengthen by 0.06 Å.", "With the Fermi level at the conduction-band bottom, Ca on Sc's site and a distant vacancy of Ca together cost 0.8 eV less, so there this vacancy may turn into such a pair.", "With the Fermi level at the valence-band top, the formation energy is 4.27 eV at a charge of −2. By these runs that charge is never stable.", "With the Fermi level less than 0.56 eV below the conduction-band bottom its energy is below zero, so it would form until it had pushed the Fermi level back."], "on_the_method": {"known_error": "This sort of defect wasn't checked systematically, but donors' levels deeper than 0.1 eV were 0.4 eV from measured ones on average, and anion vacancies' 0.6 eV; formation energies were 0.5 eV off for Schottky and Frenkel pairs, nearly all in halides, and a like calculation of neutral oxygen vacancies was 0.8 eV off."}}, "run_times": {"this_property": ["Our DFT code, r²SCAN single point (28 atoms, 20 k-points): 19 s on 4 vCPUs (Intel Xeon 6975P-C).", "Our DFT code, HSE06 single point with band energies (28 atoms, 24 k-points, bands at 2 k-points): 3.5 min on 32 vCPUs (AMD EPYC).", "Our DFT code, r²SCAN single point with band energies (28 atoms, 48 k-points, bands at 4 k-points): 11 s on 16 vCPUs (AMD EPYC).", "Our DFT code, r²SCAN DFPT Γ-point phonons, permittivity and Born charges with their ground state (28 atoms, 24 k-points, further k-points of its own for the field's response): 3.0 min on 16 vCPUs (AMD EPYC).", "pydefect, finite-size charge corrections, 44 runs: 2 to 5 s each on 4 vCPUs, summing to 1.9 min.", "Its runs, timed or not, include those on the perfect crystal, and any on an element, but not those behind its hull of competing phases."]}}